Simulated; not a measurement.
{"formula": "V0.5Nb1.5O5", "space_group": "C2/c", "property": "random alloy", "of": {"alloy": "(V1-xNbx)2O5", "x": 0.75}, "method": {"name": "r²SCAN on a special quasirandom cell of 112 atoms, at 0 K and without the entropy of mixing; the gap is HSE06's without spin–orbit coupling, self-consistent on one k-point, plus what a dense mesh adds in the end members, and with degenerate band edges averaged", "program": "The DFT code, and icet 4.0 for the arrangement", "known_error": "In our tests on 25 oxides of early transition metals to which it gave 2 to 4 eV, HSE06 missed the measured gap, mostly an edge of absorption, by 0.4 eV on average, and was usually too wide."}, "notes": ["The formation energy is relative to bcc Nb, bcc V and O₂ molecules.", "Coordinates of k are in the reciprocal axes of the conventional cell."], "caution": "Some of these results are doubtful; see the notes after them.", "structure": {"cell": {"a": 12.563, "b": 4.837, "c": 5.538, "beta": 104.4}, "sites": [[{"V": 0.25, "Nb": 0.75}, "8f", 0.1404, 0.2417, 0.2474], ["O", "4e", 0, 0.1084, 0.25], ["O", "8f", 0.1097, 0.4433, 0.9756], ["O", "8f", 0.2051, 0.0686, 0.6299]], "relaxed_in": "r²SCAN", "starting_structure": "one between the relaxed V2O5 and Nb2O5, both begun in the structure of V2O5, which is a calculated one from the Materials Project"}, "values": {"band_gap_eV": 3.37, "band_gap_with_spin_orbit_eV": 3.37, "gap_type": null, "bowing_at_this_x_eV": null, "end_members_gaps_in_this_structure_eV": {"V2O5": 2.64, "Nb2O5": 4.07}, "mixing_energy_meV_per_atom": 10.2, "interaction_parameter_eV_per_shared_site": 0.191, "formation_energy_eV_per_atom": -2.763, "density_g_per_cm3": 4.99, "volume_Å3_per_atom": 11.64, "volume_above_vegards_law_percent": 0.5}, "ground_state": {"method": "r²SCAN", "program": "dft", "energy_above_hull_meV_per_atom": 40}, "notes_on_the_results": {"notes": ["The conduction bottom has only 45% of its weight near k = (0.75, 0, −0.37), unlike an end member's, so the gap counts as neither direct nor indirect. It may be narrower in a larger cell.", "The bowing has no value, since a band edge is unlike the end members'. Taken as they stand, the gaps would give 1.94 eV.", "That figure is of the gap from Γ to near k = (0.75, 0, −0.37), which is 2.71 eV in V2O5 and 4.07 in Nb2O5.", "Among measured and predicted phases the hull is of Nb2O5 (C2/c) and NbVO5 (Pnma), and lies 30 meV per atom below the end members in this structure, from which the mixing energy is taken.", "The structure is the supercell's average, in V2O5's symmetry, and the atoms lie up to 0.17 Å from its sites. A learned potential took the relaxation's first steps, and DFT finished it."]}, "run_times": {"this_property": ["The learned potential PET-OMat, first guess at the structure, which DFT may not use (14 atoms): 9 s on 4 vCPUs (AMD EPYC).", "r²SCAN single point, 2 runs (14 atoms): 13 s (280 k-points) and 14 s (64 k-points, spin-polarised) on 4 vCPUs (AMD EPYC).", "r²SCAN relaxation (14 atoms, 64 k-points, 7 steps): 11 s on 4 vCPUs (AMD EPYC).", "r²SCAN single point with band energies (14 atoms, 64 k-points, bands at 149 k-points): 7 s on 16 vCPUs (AMD EPYC).", "r²SCAN single point with band energies, 2 runs (14 atoms, 64 k-points): 7 s (bands at 20 k-points) and 8 s (bands at 27 k-points) on 4 vCPUs (AMD EPYC).", "The learned potential PET-MAD, first guess at the structure, which DFT may not use (14 atoms): 10 s on 4 vCPUs (AMD EPYC).", "r²SCAN single point, 4 runs (14 atoms): from 10 s (64 k-points) to 16 s (240 k-points) on 4 vCPUs (AMD EPYC), summing to 49 s.", "r²SCAN relaxation, 2 runs (6 steps): 7 s (14 atoms, 60 k-points) and 70 s (112 atoms, 2×2×2 k-mesh) on 16 vCPUs (AMD EPYC).", "r²SCAN single point with band energies, 2 runs: 7 s (14 atoms, 60 k-points, bands at 135 k-points) and 45 s (112 atoms, 1 k-point, bands at 11 k-points) on 16 vCPUs (AMD EPYC).", "r²SCAN single point with band energies, 4 runs (14 atoms): from 7 s (8 k-points, bands at 8 k-points) to 10 s (60 k-points, bands at 42 k-points) on 4 vCPUs (AMD EPYC), summing to 33 s.", "The learned potential PET-MAD, relaxations of the shaken end members, with the choice of their supercell (112 atoms): 56 s on 4 vCPUs (AMD EPYC).", "HSE06 single point with band energies, 4 runs (14 atoms, bands at 8 k-points): from 15 s (36 k-points) to 24 s (8 k-points) on 16 vCPUs (AMD EPYC), summing to 71 s.", "icet and the learned potential PET-MAD, search for a special quasirandom structure, and its relaxation to start DFT from (112 atoms): 2.2 min on 4 vCPUs (AMD EPYC).", "r²SCAN+SOC single point with band energies, 2 runs (14 atoms, 8 k-points, bands at 8 k-points): 14 to 17 s each on 4 vCPUs (AMD EPYC).", "HSE06 single point with unfolded bands (112 atoms, 1 k-point, bands at 8 k-points): 46 min on 16 vCPUs (AMD EPYC).", "Together these used 13 vCPU-hours.", "Its runs, timed or not, include those on its pure end members."]}}